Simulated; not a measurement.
{"material": "amorphous La₀.₈Zr₀.₂O₁.₆ on Si₃Ge", "family": "amorphous insulators on silicon, germanium and other cubic channels", "design": {"channel": "Si3Ge", "host": "La", "guest": "Zr", "share": 0.2, "nitrogen": 0}, "what": "one cell of amorphous La₀.₈Zr₀.₂O₁.₆", "formula": "La28Zr7O56", "method": "Quenched from the melt with the learned potential PET-MAD, which also gave the vibrations, and relaxed with its cell in r²SCAN (our DFT code). The gap with vibrations is from one snapshot, so its difference from the gap at rest is noisy. A gap is at Γ. It passes over one filled level for every 20 anions, and up to as many empty ones that are spread over fewer than ten atoms. The optical permittivity is from r²SCAN in VASP.", "check_against_measurements": {"summary": "This method failed its check, against internal photoemission from one group on 12 channels and photoemission from seven groups on silicon. Between channels, a change in the insulator's conduction edge over the channel's valence edge was 0.68 eV off (root mean square), where 0.5 was allowed and predicting no change gives 0.70. A change of insulator was 0.69 eV off for electrons, against 0.64, and 0.87 for holes, against 0.92. Without silica, both were about twice as far off as predicting no change. Against internal photoemission, the conduction edges of insulators other than silica lay 0.5 eV too low on silicon, on average, and 0.5 eV too high on germanium. Barriers for holes were 0.7 eV too high on average, and Al₂O₃'s and HfO₂'s on silicon 0.9 to 2.3 eV too high. Nine of the alloy channels weren't compared, SiGe among them. The channel's gap, which the barrier for electrons subtracts, is unchecked, as are the density, the permittivity and the bonds.", "properties": {}}, "caveats": ["By our own rule, a cell is partly crystallised if its cations' strongest Bragg peak is over half a perfect crystal's. Glassy ones have 0.15 to 0.4 of it, and some lie between.", "The hybrid's gaps of these glasses can miss those of real films by about 2 eV either way. Silica's is 9.9 eV against a measured 8.9 (Afanas'ev and Stesmans, 2000)."], "quench_ps": 14.1, "partly_crystallised": false, "density_g_cm3": 6.079, "optical_permittivity_zz": 4.294, "gap_ev": {"r2scan": 4.094, "hse06": 5.132, "dielectric_dependent_pbe0": 5.724, "dielectric_dependent_pbe0_with_vibrations": 5.513}, "cations": {"La": {"anions_around": 6.714, "median_bond_angstrom": 2.49}, "Zr": {"anions_around": 5.714, "median_bond_angstrom": 2.104}}, "largest_force_left_ev_angstrom": 0.027, "structure_from_learned_potential": {"lattice_angstrom": [[11.36, 0.0, 0.0], [0.0, 11.36, 0.0], [0.0, 0.0, 11.36]], "sites_fractional": [["O", 0.5306, 0.5121, 0.1661], ["La", 0.5359, 0.6824, 0.2914], ["O", 0.932, 0.8845, 0.2639], ["O", 0.3988, 0.1623, 0.3798], ["La", 0.0396, 0.361, 0.1779], ["Zr", 0.7609, 0.865, 0.2036], ["O", 0.1396, 0.8513, 0.6836], ["O", 0.6782, 0.8735, 0.3615], ["La", 0.2962, 0.8524, 0.2153], ["O", 0.7326, 0.4143, 0.8468], ["La", 0.3163, 0.8215, 0.5718], ["O", 0.1886, 0.008, 0.9223], ["O", 0.849, 0.8389, 0.0364], ["O", 0.1384, 0.1126, 0.527], ["O", 0.1365, 0.5412, 0.1074], ["La", 0.0422, 0.2935, 0.4964], ["Zr", 0.5231, 0.7817, 0.9655], ["O", 0.775, 0.6783, 0.2321], ["O", 0.5429, 0.1298, 0.6342], ["O", 0.6186, 0.2554, 0.1109], ["O", 0.5766, 0.8509, 0.1318], ["La", 0.994, 0.6861, 0.1891], ["La", 0.8206, 0.6951, 0.8921], ["O", 0.1346, 0.4613, 0.5764], ["La", 0.5442, 0.0706, 0.0719], ["O", 0.8556, 0.987, 0.5381], ["La", 0.7636, 0.1642, 0.5828], ["O", 0.3351, 0.01, 0.6686], ["O", 0.5581, 0.8897, 0.6121], ["La", 0.0371, 0.0042, 0.0949], ["O", 0.6834, 0.6249, 0.7118], ["La", 0.7952, 0.9953, 0.8928], ["O", 0.37, 0.7411, 0.0376], ["O", 0.3203, 0.6206, 0.6051], ["La", 0.2706, 0.2041, 0.9621], ["O", 0.6613, 0.1703, 0.3632], ["O", 0.2331, 0.5827, 0.8836], ["La", 0.7058, 0.4631, 0.069], ["O", 0.1267, 0.8211, 0.0967], ["O", 0.5966, 0.9367, 0.9036], ["Zr", 0.2606, 0.168, 0.2594], ["O", 0.4142, 0.8535, 0.3876], ["La", 0.7426, 0.801, 0.5749], ["O", 0.7331, 0.1636, 0.7943], ["O", 0.4397, 0.3675, 0.6584], ["O", 0.327, 0.6483, 0.2563], ["La", 0.8074, 0.528, 0.3902], ["La", 0.3421, 0.1926, 0.5787], ["O", 0.7358, 0.3951, 0.5642], ["O", 0.3937, 0.3789, 0.9087], ["O", 0.8196, 0.8476, 0.7616], ["La", 0.217, 0.8049, 0.8968], ["O", 0.8649, 0.2945, 0.0836], ["O", 0.9084, 0.5575, 0.0368], ["La", 0.5593, 0.289, 0.8099], ["O", 0.1632, 0.0084, 0.2827], ["Zr", 0.7959, 0.496, 0.6927], ["O", 0.1022, 0.3634, 0.9379], ["La", 0.9123, 0.2861, 0.8684], ["O", 0.6421, 0.6396, 0.4587], ["O", 0.8795, 0.6204, 0.574], ["O", 0.3611, 0.0512, 0.1471], ["O", 0.9556, 0.4973, 0.7814], ["La", 0.5135, 0.3363, 0.2916], ["La", 0.514, 0.5477, 0.5888], ["Zr", 0.7751, 0.2128, 0.2266], ["O", 0.4391, 0.4885, 0.4113], ["La", 0.1021, 0.0562, 0.734], ["O", 0.9414, 0.2285, 0.6654], ["La", 0.5445, 0.0072, 0.4297], ["La", 0.2634, 0.4337, 0.748], ["O", 0.4176, 0.8252, 0.8125], ["O", 0.6276, 0.6467, 0.9659], ["La", 0.2333, 0.5436, 0.4011], ["O", 0.0048, 0.5204, 0.324], ["O", 0.4591, 0.1236, 0.8829], ["O", 0.9225, 0.2327, 0.3282], ["O", 0.2215, 0.2284, 0.75], ["O", 0.7582, 0.0456, 0.1432], ["Zr", 0.4911, 0.9869, 0.753], ["O", 0.184, 0.3145, 0.345], ["O", 0.7267, 0.3917, 0.267], ["O", 0.1429, 0.7552, 0.4486], ["La", 0.3454, 0.5194, 0.0681], ["La", 0.0359, 0.9464, 0.4346], ["La", 0.063, 0.6569, 0.646], ["O", 0.9697, 0.0926, 0.9051], ["O", 0.1336, 0.1842, 0.1241], ["O", 0.3469, 0.302, 0.1599], ["O", 0.0321, 0.7027, 0.8605], ["Zr", 0.0649, 0.5392, 0.9389]]}, "structure_after_r2scan": {"lattice_angstrom": [[11.757, -0.158, -0.141], [-0.158, 11.224, 0.023], [-0.141, 0.023, 11.232]], "sites_fractional": [["O", 0.5291, 0.5161, 0.1617], ["La", 0.5407, 0.6914, 0.2842], ["O", 0.9326, 0.8803, 0.2725], ["O", 0.3909, 0.1678, 0.3865], ["La", 0.0377, 0.3564, 0.1786], ["Zr", 0.7671, 0.8644, 0.2094], ["O", 0.144, 0.8561, 0.6755], ["O", 0.6812, 0.8793, 0.3639], ["La", 0.2939, 0.8471, 0.2159], ["O", 0.7326, 0.4243, 0.8474], ["La", 0.3074, 0.8147, 0.567], ["O", 0.1765, 0.0028, 0.9224], ["O", 0.8588, 0.8376, 0.0433], ["O", 0.1328, 0.1157, 0.5331], ["O", 0.1355, 0.5395, 0.117], ["La", 0.0303, 0.2894, 0.4995], ["Zr", 0.5261, 0.7833, 0.957], ["O", 0.7737, 0.6752, 0.23], ["O", 0.5413, 0.1647, 0.653], ["O", 0.6135, 0.2645, 0.0617], ["O", 0.5889, 0.8477, 0.1272], ["La", 0.9939, 0.6818, 0.1998], ["La", 0.8296, 0.6985, 0.8918], ["O", 0.1295, 0.4591, 0.5777], ["La", 0.5443, 0.0702, 0.0823], ["O", 0.882, 0.9838, 0.5486], ["La", 0.7596, 0.1485, 0.6068], ["O", 0.3823, 0.0017, 0.6125], ["O", 0.6242, 0.951, 0.6243], ["La", 0.0405, 0.9942, 0.0917], ["O", 0.6874, 0.6314, 0.7015], ["La", 0.7911, 0.9982, 0.9109], ["O", 0.3773, 0.7497, 0.0344], ["O", 0.325, 0.6129, 0.6003], ["La", 0.2714, 0.1963, 0.9656], ["O", 0.6213, 0.1494, 0.2969], ["O", 0.2301, 0.5857, 0.8879], ["La", 0.7032, 0.4731, 0.0674], ["O", 0.1302, 0.8107, 0.0975], ["O", 0.5969, 0.9427, 0.9044], ["Zr", 0.2557, 0.1669, 0.2651], ["O", 0.4224, 0.8478, 0.39], ["La", 0.7548, 0.8084, 0.5737], ["O", 0.7339, 0.1675, 0.8045], ["O", 0.4355, 0.38, 0.6798], ["O", 0.3346, 0.6431, 0.2606], ["La", 0.7995, 0.5208, 0.3895], ["La", 0.3426, 0.2019, 0.5845], ["O", 0.7538, 0.3845, 0.564], ["O", 0.3801, 0.3777, 0.9195], ["O", 0.8287, 0.8563, 0.7708], ["La", 0.222, 0.8076, 0.8912], ["O", 0.8594, 0.2987, 0.0846], ["O", 0.9153, 0.5582, 0.0372], ["La", 0.5558, 0.2944, 0.8331], ["O", 0.1698, 0.002, 0.2876], ["Zr", 0.7935, 0.5, 0.6915], ["O", 0.0942, 0.3674, 0.9363], ["La", 0.9056, 0.2924, 0.8729], ["O", 0.6384, 0.6298, 0.4499], ["O", 0.8792, 0.6254, 0.5694], ["O", 0.3604, 0.0541, 0.1517], ["O", 0.9498, 0.5023, 0.78], ["La", 0.5071, 0.3335, 0.2808], ["La", 0.5104, 0.5456, 0.5874], ["Zr", 0.7725, 0.2129, 0.2172], ["O", 0.4266, 0.4563, 0.422], ["La", 0.0764, 0.0579, 0.7358], ["O", 0.9391, 0.2185, 0.6744], ["La", 0.5348, 0.011, 0.4306], ["La", 0.2617, 0.4335, 0.7546], ["O", 0.4236, 0.8321, 0.7963], ["O", 0.6309, 0.653, 0.9558], ["La", 0.2384, 0.5291, 0.4008], ["O", 0.9894, 0.5079, 0.3245], ["O", 0.4514, 0.117, 0.8828], ["O", 0.906, 0.2268, 0.3289], ["O", 0.2208, 0.2193, 0.7543], ["O", 0.7655, 0.0428, 0.1346], ["Zr", 0.5048, 0.0002, 0.7477], ["O", 0.1721, 0.3082, 0.3488], ["O", 0.7134, 0.3817, 0.2629], ["O", 0.1435, 0.7431, 0.4392], ["La", 0.3407, 0.5206, 0.0731], ["La", 0.0442, 0.9418, 0.4415], ["La", 0.0591, 0.6498, 0.6404], ["O", 0.9645, 0.096, 0.9118], ["O", 0.1323, 0.1795, 0.1263], ["O", 0.3358, 0.3088, 0.1666], ["O", 0.0384, 0.7049, 0.8564], ["Zr", 0.0663, 0.5439, 0.944]]}, "run_times": ["r²SCAN and HSE06 on the channel's crystal in our DFT code (8 atoms): 120 s on 16 vCPUs (Intel Xeon).", "melt, quench and vibrations of the glass with PET-MAD, 6 runs (91 atoms): 1,679 to 1,784 s each on 4 vCPUs (AMD EPYC).", "r²SCAN relaxation of the glass in our DFT code, 6 runs (91 atoms): 136 to 759 s each on 16 vCPUs (AMD EPYC, Intel Xeon).", "levels of the glass in our DFT code, once with HSE06 and twice with dielectric-dependent PBE0, 6 runs (91 atoms): 269 to 463 s each on 16 vCPUs (AMD EPYC, Intel Xeon).", "melt and quench of the insulator on the channel with PET-MAD, 10 runs (208 atoms): 804 to 1,732 s each on 16 vCPUs (AMD EPYC, Intel Xeon).", "r²SCAN relaxation of the stack in our DFT code, 10 runs (208 atoms): 160 to 319 s each on 16 vCPUs (AMD EPYC, Intel Xeon)."]}